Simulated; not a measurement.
{"formula": "Ca2Ni15Al2", "space_group": "R-3m", "property": "electric field gradients and quadrupole couplings", "method": {"name": "r²SCAN", "program": "our DFT code", "known_error": "In our tests on 74 crystals, none a known magnet or with a U, 83 quadrupole couplings lay typically 10% from the measured ones, but small ones can be far off, and in four salts with nearly degenerate d orbitals Fe's Mössbauer splittings were mostly 1.6 to 3 times too large."}, "notes": ["The gradients are for atoms at rest. Vzz is the tensor's principal value of largest size. A coupling is the size of eQVzz/h, for the isotope's tabulated quadrupole moment Q (Stone, IAEA, INDC(NDS)-0833, 2021). A site's number counts its element's sites in the structure's order.", "The gradients are those of the magnetic state, whose order, uneven filling of the orbitals or slight distortion can give a site a gradient or an asymmetry that the structure's symmetry forbids. Where it makes a site's atoms differ, the largest is given. An NQR line leaves out the hyperfine field of that order, which would split it.", "The remaining notes are on the crystal's structure and ground state.", "r²SCAN can give a metal moments that are too large, or that the real one lacks, and can choose the wrong order."], "caution": "Some of these results are doubtful; see the notes after them.", "structure": {"cell": {"a": 8.268, "c": 12.151}, "sites": [["Ca", "6c", 0, 0, 0.3516], ["Ni", "9d", 0.5, 0, 0.5], ["Ni", "18f", 0.2904, 0, 0], ["Ni", "18h", 0.1635, 0.8365, 0.1789], ["Al", "6c", 0, 0, 0.1042]], "relaxed_in": "r²SCAN", "starting_structure": "a calculated one from the Alexandria database"}, "values": {"sites": {"Ca": {"Vzz_1e21_V_per_m2": 2.12, "asymmetry": 0.0, "isotope": "43Ca", "quadrupole_coupling_size_MHz": 2.09, "highest_NQR_line_MHz": 0.448}, "Ni1": {"Vzz_1e21_V_per_m2": 0.91, "asymmetry": 0.05, "isotope": "61Ni", "quadrupole_coupling_size_MHz": 3.57, "highest_NQR_line_MHz": 1.79}, "Ni2": {"Vzz_1e21_V_per_m2": -1.15, "asymmetry": 0.37, "isotope": "61Ni", "quadrupole_coupling_size_MHz": 4.49, "highest_NQR_line_MHz": 2.3}, "Ni3": {"Vzz_1e21_V_per_m2": -2.23, "asymmetry": 0.55, "isotope": "61Ni", "quadrupole_coupling_size_MHz": 8.75, "highest_NQR_line_MHz": 4.59}, "Al": {"Vzz_1e21_V_per_m2": 1.35, "asymmetry": 0.0, "Vzz_axis": "along c (towards a neighbouring Al)", "isotope": "27Al", "quadrupole_coupling_size_MHz": 4.77, "highest_NQR_line_MHz": 1.43}}}, "ground_state": {"method": "r²SCAN", "program": "our DFT code", "energy_above_hull_meV_per_atom": 68, "magnetic_order": "ferromagnetic"}, "notes_on_the_results": {"notes": ["By Löwdin's projections, Al's p orbital along the axis of Vzz holds 0.79 electrons, and the two across it 0.89 each on average. These counts move charge from anions to cations, so they compare only between sites with like neighbours, and to about 0.03 electron. In our tests an imbalance of under 0.2 electron followed the gradient poorly.", "The gradient at Ni1, Ni2 and Ni3 is less sure than the known error says. In our repeats of gradients over 0.3 × 10²¹ V/m² that passed our other checks, our DFT code's and VASP's sizes differed by over a quarter at 17 of 48 sites of Ni and 12 of 44 of Ir, against 4% of all others.", "At Ca, Ni1, Ni2 and Ni3, a coarser mesh of k-points may change the gradient by up to a quarter, or by 0.04 × 10²¹ V/m² where it is small."]}, "run_times": {"this_property": ["Our DFT code, r²SCAN single point with electric field gradients, 2 runs (19 atoms, spin-polarised): 1.9 min (400 k-points) and 2.9 min (864 k-points) on 16 vCPUs (Intel Xeon).", "Our DFT code, r²SCAN single point (19 atoms, 400 k-points, spin-polarised): 73 s on 16 vCPUs (Intel Xeon).", "Together these used 97 vCPU-minutes."]}}